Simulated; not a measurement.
{"formula": "RhSi", "space_group": "P2_1/c", "property": "surface energy and work function", "of": {"face": "(1 0 -2)", "termination": "Si, with Rh at 0.73 Å beneath it as cut"}, "method": {"name": "r²SCAN on a slab", "program": "dft", "known_error": "In our r²SCAN tests, work functions were 0.2 eV too low on average and up to 0.7 (37 faces of 16 crystals), and five elements' mean surface energies within 21% of measurement; compounds' are untested."}, "notes": ["The surface stress is rough: in our test on one face of a metal, it went from 0.8 to 1.9 N/m with the mesh and the thickness.", "The cut breaks 31.1 Rh–Si (2.40 to 3.03 Å) and 15.5 Rh–Rh (2.96 to 2.98 Å) bonds per nm², for the two new faces together.", "The slab is bare and stoichiometric. A learned potential (PET-OMat) chose its cut and starting positions, from which r²SCAN relaxed it. A reconstruction may have been missed, and no other thickness was tried.", "The remaining notes are on the crystal's structure and ground state.", "A real form can lie above another if it is made at high pressure or temperature. DFT can also misrank two forms, as r²SCAN puts rutile above anatase, and hcp Co above bcc."], "caution": "The crystal's structure or ground state is in some doubt; see the notes after the results.", "values": {"surface_energy_J_per_m2": 1.46, "work_function_eV": 4.79, "tensile_surface_stress_averaged_over_directions_N_per_m": -0.6, "outer_atoms_move_out_from_slab_middle_A": {"Si": -0.21}}, "structure": {"cell": {"a": 4.563, "b": 4.567, "c": 5.584, "beta": 114.92}, "sites": [["Rh", "4e", 0.2, 0.1432, 0.3802], ["Si", "4e", 0.2851, 0.646, 0.5555]], "relaxed_in": "r²SCAN", "starting_structure": "a measured one from the Crystallography Open Database", "slab": {"atoms": 32, "thickness_A": 10.9, "surface_cell": {"a": 4.57, "b": 8.46, "gamma": 90.0}}}, "ground_state": {"method": "r²SCAN", "program": "dft", "energy_above_hull_meV_per_atom": 24, "magnetic_order": "none"}, "notes_on_the_results": {"notes": ["The remaining notes are on the crystal's structure and ground state.", "The crystal lies 24 meV per atom above another structure of this formula, one from the Materials Project in space group Pnma."]}, "run_times": {"this_property": ["The learned potential PET-OMat, first guess at the structure, which DFT may not use (8 atoms): 11 s on 4 vCPUs (AMD EPYC).", "The learned potential PET-OMat, screening and relaxations of candidate slabs, 3 runs (at most 112 atoms): from 29 s (1 face) to 2.1 min (14 faces) on 16 vCPUs (Intel Xeon), summing to 3.3 min.", "r²SCAN relaxation in a fixed cell, 3 runs (cell with vacuum): from 29 s (24 atoms, 56 k-points, 5 steps) to 39 s (24 atoms, 64 k-points, 6 steps) on 16 vCPUs (AMD EPYC), summing to 1.8 min.", "r²SCAN single point, 6 runs: from 11 s (8 atoms, 1,872 k-points) to 33 s (24 atoms, 120 k-points, cell with vacuum) on 16 vCPUs (AMD EPYC), summing to 2.2 min.", "Together these used 1.9 vCPU-hours.", "These runs were for 3 cuts of its faces together."]}}